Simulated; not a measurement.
{"formula": "Mg3RhAu2", "space_group": "P4/mmm", "property": "Bader charges", "method": {"name": "r²SCAN, with Bader's analysis of the density", "program": "our DFT code", "known_error": "In our tests on over 100 crystals, our DFT code's and VASP's mean charges of an element differed by 0.01 e in the median, and by about 0.3 e at most, in perchlorates, where our DFT code's match a calculation with all the electrons."}, "notes": ["A Bader charge is not an oxidation state: in a salt it's usually smaller, and in an alloy it also counts how the atoms share the space.", "Our own script averages the atoms' charges, and gives any maximum of the density on a bond between two like atoms of a non-metal or metalloid to those atoms.", "Electrons between the atoms, as in an electride, count as an atom's unless the density has a maximum there.", "The values leave out spin–orbit coupling."], "structure": {"cell": {"a": 3.2, "c": 9.674}, "sites": [["Mg", "1a", 0, 0, 0], ["Mg", "2g", 0, 0, 0.3487], ["Rh", "1d", 0.5, 0.5, 0.5], ["Au", "2h", 0.5, 0.5, 0.1753]], "relaxed_in": "r²SCAN", "starting_structure": "a calculated one from the Alexandria database"}, "values": {"mean_charges_e": {"Mg": 1.61, "Rh": -1.77, "Au": -1.53}, "mean_basin_volumes_Å3": {"Mg": 5.5, "Rh": 26.1, "Au": 28.2}}, "ground_state": {"method": "r²SCAN", "program": "our DFT code", "energy_above_hull_meV_per_atom": 15, "magnetic_order": "none"}, "run_times": {"this_property": ["Our DFT code, r²SCAN single point with Bader charges (6 atoms, 864 k-points): 11 s on 4 vCPUs (AMD EPYC)."]}}